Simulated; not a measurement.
{"formula": "Pd3In2As", "space_group": "Cmcm", "property": "optical response and colour of a metal", "method": {"name": "r²SCAN", "program": "dft", "known_error": "In our tests on 21 metals, its reflectance near 633 nm missed the measured one by 4 percentage points in the median, but by 19 to 28 in copper, TiN and AuAl₂, and in an earlier test by 38 in VN."}, "notes": ["The spectrum is that of independent particles, without local fields or spin–orbit coupling. The free electrons' damping isn't calculated, but taken as 0.1 eV. The transitions between bands are smeared by 0.1 eV, and their lifetimes, which would smooth peaks and dips, are left out.", "A reflectance is a flat surface's at normal incidence, and the colour is that of its mirror reflection in daylight. They and ε are means over polarisations. The film is free-standing and has that mean ε, and the sunlight is AM1.5G. The sphere is far smaller than the wavelength, and a value for a range is a mean over photon energy.", "The lowest plasmon is taken as the first energy at which ε₁ rises through zero with an ε₂ under 2, or under 5 if that zero is sharp. The strongest peak of energy loss can lie far higher. Over 8 eV ε₁ often grazes zero, so the plasmon can be many eV wide, and another zero could have counted. Its energy hasn't been tested against measurement."], "values": {"unscreened_plasma_energy_of_free_electrons_eV": 4.46, "least_unscreened_plasma_energy_over_polarisations_eV": 4.25, "polarisation_of_plasmon_and_onset": "none, as they are those of the mean ε", "lowest_plasmon_eV": 10.88, "interband_onset_eV": null, "reflectance_percent": {"450 nm": 52, "550 nm": 57, "633 nm": 58, "650 nm": 60}, "permittivity_at_633_nm": {"ε1": -7.3, "ε2": 15}, "interband_ε2": {"0.5 eV": 85, "0.75 eV": 61, "1 eV": 39, "1.25 eV": 28, "1.5 eV": 22, "2 eV": 14, "3 eV": 9.3, "5 eV": 7.0}, "plasmonic_quality_−ε1/ε2_at_633_nm": 0.5, "colour_CIELAB": {"L*": 80, "a*": -1, "b*": 5, "C*": 5}, "sunlight_absorbed_by_an_opaque_piece_percent": 36, "daylight_through_a_10_nm_film_percent": 31, "width_of_hyperbolic_range_eV": 0.0, "absorption_of_a_small_sphere_in_water_um2_per_um3": {"400 to 700 nm": 20, "700 to 1350 nm": 5.3}, "mean_interband_ε2_from_800_to_2500_nm": 43}, "structure": {"cell": {"a": 11.687, "b": 6.807, "c": 5.68}, "sites": [["Pd", "4a", 0, 0, 0], ["Pd", "8e", 0.3656, 0, 0], ["In", "8g", 0.1851, 0.159, 0.25], ["As", "4c", 0, 0.702, 0.25]], "relaxed_in": "r²SCAN", "starting_structure": "a calculated one, made by putting other elements into a structure from the Materials Project or the Crystallography Open Database and relaxing it with the learned potential PET-OMat"}, "ground_state": {"method": "r²SCAN", "program": "dft", "energy_above_hull_meV_per_atom": 34, "magnetic_order": "none"}, "notes_on_the_results": {"notes": ["The free electrons' plasma energy is 4.46 eV (4.5 along a, 4.6 along b and 4.2 along c). With the transitions between bands, the lowest plasmon lies at 10.88 eV, where the mean ε₁ rises through zero and ε₂, with the free electrons' part, is 1.8.", "The mean ε₂ of the transitions between bands is already over 1 at 0.3 eV, the lowest energy that is looked at, so no onset is given. A clear window, in which it stays under 1 just above the plasmon, is looked for only where the plasmon lies under 5 eV.", "At 633 nm, by axis, ε is −9.7 + 18i along a, −14 + 15i along b and 1.2 + 10i along c. Depending on the polarisation, it reflects 64% along a, 71% along b and 40% along c, a contrast of 30 points by the unrounded values.", "The absorption of a small sphere of it in water has no strong, clear peak between 0.5 and 5 eV, but rises to 72 μm² per μm³ by 5 eV. The sphere's plasmon needs ε₁ near −3.5 and a small ε₂.", "From 1.88 eV to 3.87 eV, ε₁ is negative for one polarisation and positive for another. But to count as hyperbolic it has to be larger in size than ε₂ in both, and no such range is 0.05 eV wide. Within that stretch it comes nearest at 2.12 eV, where ε is −9.3 + 17i along a, −11 + 13i along b and 4.3 + 11i along c.", "The remaining notes are on the crystal's structure and ground state.", "The crystal's relaxation began in space group Cmc2_1 with 12 atoms in the primitive cell, and ended within 0.03 Å of the higher symmetry of space group Cmcm."]}, "run_times": {"this_property": ["r²SCAN single point with independent-particle optics (12 atoms, 256 k-points, 64-point k-mesh for the optics, 194 bands, k·p interpolation between the k-points): 2.6 min on 4 vCPUs (AMD EPYC)."]}}